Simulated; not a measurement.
{"formula": "MgCrF5", "space_group": "P2_1/c", "property": "orbital make-up of the electronic states", "method": {"name": "r²SCAN+U (U = 1 eV on Cr), with Löwdin's projections of the states", "program": "our DFT code", "known_error": "In our tests on eleven compounds of Cr to Ni, VASP's U, which acts on other orbitals than our DFT code's, gave the d states 1 to 9 points more of the valence edge, in one made the lowest empty state another band's, and moved the d states' centre up by up to 0.4 eV and the anion's p down by up to 0.6 in the five where those were compared, while another choice of orbitals often changes a share by 10 to 60% of itself."}, "notes": ["Our DFT code projects the states on free atoms' orbitals, made orthogonal by Löwdin's method, and our own script averages over energy, so counts and shares are approximate.", "A shell's centre is the mean energy of the middle 80% of its filled states, over all its element's atoms, and its marks are the means around their 10% and 90% points. Its count includes its share of the bonds, so a formally empty shell has one too.", "What a shell has below the lowest energy that is counted, as in the 2s bands of N, O and F, is left out, so its count can be short.", "Energies are from the valence-band top, and states are counted down to −12 eV. A shell may have gaps between its marks, so its centre is a mean and needn't be a level. Weight in a distant band can pull a mark far out, and the centre too.", "The U lowers the filled states of the shell that it acts on and raises the empty ones, so these figures depend on its size.", "The shares of the highest filled and the lowest empty state are means over any states that are degenerate with them. Those within 0.3 eV can differ, since a flatter band nearby can outweigh that state.", "The rest of the states lies in shells that aren't named, such as most elements' outer s, or in no orbital, as between the atoms. Most metals' empty p shells aren't projected on, so their neighbours' counts and shares take in part of that weight.", "The remaining notes are on the crystal's structure and ground state.", "In our tests on five chlorides and bromides, the gap in r²SCAN with a U was up to 1.5 eV too narrow. We have tested no fluoride, whose gap may be several eV too narrow.", "r²SCAN+U can choose the wrong magnetic order, or give one to a crystal that really has none."], "caution": "The crystal's structure or ground state is in some doubt; see the notes after the results.", "values": {"filled_shells": {"Cr 3d": {"electrons_per_atom": 3.8, "centre_eV": -2.24, "lower_mark_eV": -5.6, "upper_mark_eV": -0.2}, "F 2p": {"electrons_per_atom": 5.7, "centre_eV": -3.82, "lower_mark_eV": -5.7, "upper_mark_eV": -2.3}}, "shares_within_0.3_eV_of_the_valence_band_top_percent": {"Cr 3d": 65, "F 2p": 31, "the rest": 4}, "shares_within_0.3_eV_of_the_conduction_band_bottom_percent": {"Cr 3d": 79, "F 2p": 12, "the rest": 10}, "shares_of_the_highest_filled_state_percent": {"Cr 3d": 63, "F 2p": 35, "the rest": 2}, "shares_of_the_lowest_empty_state_percent": {"Cr 3d": 80, "F 2p": 10, "the rest": 10}, "other_spins_edge_below_the_valence_band_top_eV": 2.0, "other_spins_edge_above_the_conduction_band_bottom_eV": 1.28, "top_and_bottom_have_opposite_spins": false}, "structure": {"cell": {"a": 5.025, "b": 9.589, "c": 7.275, "beta": 109.16}, "sites": [["Mg", "4e", 0.0214, 0.0099, 0.2287], ["Cr", "4e", 0.399, 0.2425, 0.6233], ["F", "4e", 0.0931, 0.1174, 0.5986], ["F", "4e", 0.1467, 0.1068, 0.0114], ["F", "4e", 0.2857, 0.6402, 0.3391], ["F", "4e", 0.3582, 0.1821, 0.3615], ["F", "4e", 0.3649, 0.593, 0.7719]], "relaxed_in": "r²SCAN+U (U = 1 eV on Cr)", "starting_structure": "a guess, made by putting other elements into a known structure and scaling its cell"}, "ground_state": {"method": "r²SCAN+U", "program": "our DFT code", "energy_above_hull_meV_per_atom": 55, "magnetic_order": "ferromagnetic", "kind_of_order_is_decided_in_this_method": false}, "notes_on_the_results": {"notes": ["The remaining notes are on the crystal's structure and ground state.", "Another structure of this formula, one built by analogy with a form of BaCrF₅, in space group P2_12_12_1, lies 12 meV per atom below the crystal.", "The magnetic order is undecided, since the lowest states are too close to rank with confidence.", "The gap depends on the order: in r²SCAN+U and on the same k-points, another state, with opposed spins and no net moment, has a gap that is 0.10 eV wider."]}, "run_times": {"this_property": ["Our DFT code, r²SCAN+U single point with density of states (28 atoms, 72 k-points, 576-point k-mesh for the density of states, spin-polarised): 2.0 min on 16 vCPUs (AMD EPYC)."]}}